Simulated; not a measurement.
{"formula": "Cs3Pm2TbSe6", "space_group": "C2/m", "property": "relaxed structure and formation energy", "method": {"name": "r²SCAN+rVV10", "program": "our DFT code"}, "notes": ["A learned potential took the relaxation's first steps, and DFT finished it. No distortion of lower symmetry was looked for, except any that an order of spins or orbitals brings, so the crystal may be unstable against one.", "The hull is built from a list of measured and predicted phases of these elements, in the same method. Most of those were relaxed by a learned potential and then loosely by DFT, which in a few left the potential's cell as it was.", "The density takes Pm's mass number as 145.", "A label such as Cs1 counts that element's sites, in the structure's order.", "The formation energy is relative to bcc Cs, double hcp Pm, hcp Tb (taken without spin, though weak 5d moments would lower that metal by about 20 meV per atom in r²SCAN with 4f frozen) and trigonal Se.", "Our list of phases has no other structure of this formula, so none was compared.", "Pm and Tb are calculated as trivalent, with their 4f electrons held in the core, so those moments and levels are left out. Their PAW files are pslibrary's, regenerated with an added f projector that was set by agreement with VASP.", "Holding 4f in the core leaves false steps in formation energy from one lanthanide to the next. The energy above the hull mostly cancels these steps. A frozen 4f shell overstates the lanthanides' contraction. In our r²SCAN tests against measured cells, insulators' volumes were typically 2% too large with Pr or Nd and 1 to 2% too small with Dy to Tm, against 0.5% too large with Y, La or Lu.", "Promethium has no stable isotope, so this crystal is radioactive.", "The gap in r²SCAN+rVV10 is usually too narrow, but the 4f levels that are left out, above all Pr's and Tb's, can really lie inside a wide gap, and make the real one narrower still."], "values": {"formation_energy_eV_per_atom": -2.038, "energy_above_hull_meV_per_atom": 2, "band_gap_eV": 2.07, "gap_is_direct": false, "least_direct_gap_eV": 2.45, "density_g_per_cm3": 5.52, "volume_Å3_per_atom": 33.15, "magnetic_order_without_4f_moments": "none", "dimensions_of_bonding": 3, "is_polar": false, "nearest_neighbours_Å": {"Tb–Se": 2.9, "Pm–Se": 2.95, "Cs–Se": 3.56}, "neighbours": {"Cs1": "6 Se (4 at 3.57 and 2 at 3.60 Å)", "Cs2": "6 Se (2 at 3.56, 2 at 3.57 and 2 at 3.60 Å)", "Pm": "6 Se (2 at 2.95 and 4 at 2.96 Å) [PmSe₆ octahedron, angles 85 to 94°]", "Tb": "6 Se (4 at 2.90 and 2 at 2.91 Å) [TbSe₆ octahedron, angles 87 to 93°]", "Se1": "1 Tb at 2.91 Å, 2 Pm at 2.96 Å and 3 Cs (2 at 3.57 and 1 at 3.60 Å)", "Se2": "1 Tb at 2.90 Å, 2 Pm at 2.95 and 2.96 Å and 3 Cs (1 at 3.56, 1 at 3.57 and 1 at 3.60 Å)"}, "lowest_mixture_of_other_formulas": [{"formula": "CsPmSe2", "space_group": "R-3m", "share_of_atoms": 0.667, "formation_energy_eV_per_atom": -2.035, "structure_is_from": "Alexandria"}, {"formula": "CsTbSe2", "space_group": "P6_3/mmc", "share_of_atoms": 0.333, "formation_energy_eV_per_atom": -2.048, "structure_is_by_analogy": true}], "energy_above_that_mixture_meV_per_atom": 2}, "structure": {"cell": {"a": 7.424, "b": 12.861, "c": 8.692, "beta": 106.54}, "sites": [["Cs", "2a", 0, 0, 0], ["Cs", "4g", 0, 0.3319, 0], ["Pm", "4h", 0, 0.1665, 0.5], ["Tb", "2d", 0, 0.5, 0.5], ["Se", "4i", 0.2357, 0, 0.6904], ["Se", "8j", 0.227, 0.3361, 0.6896]], "relaxed_in": "r²SCAN+rVV10", "before_relaxation": {"source": "a calculated one from the Alexandria database", "space_group": "C2/m", "cell": {"a": 7.524, "b": 13.032, "c": 8.762, "beta": 106.64}, "sites": [["Cs", "2a", 0, 0, 0], ["Cs", "4g", 0, 0.3321, 0], ["Pm", "4h", 0, 0.1666, 0.5], ["Tb", "2d", 0, 0.5, 0.5], ["Se", "4i", 0.2347, 0, 0.6887], ["Se", "8j", 0.2268, 0.3359, 0.6882]]}}, "notes_on_the_results": {"notes": ["Through its 6 Se, Pm shares edges with 3 Pm and 3 Tb. Through its 6 Se, Tb shares edges with 6 Pm. That count leaves out Cs.", "No moments survive from a start with parallel spins.", "The band gap is indirect, from Γ to the zone-boundary point k = (0.5, 0.5, −0.5). The least direct gap lies at a point near k = (0.5, 0.39, −0.5). Here k is in the reciprocal axes of the conventional cell."], "on_the_method": {"known_error": "On compounds with a large volume per atom in our tests, it missed measured formation enthalpies by 0.06 eV per atom and volumes by 1.7% on average. Its competing phases and elements may have used any of our builds. Put on one zero, their energies agreed within 0.13 meV per atom in nine of ten, but about one magnetic run in fifty ended in another state."}}, "run_times": {"relaxation_and_ground_state": ["The learned potential PET-OMat, first guess at the structure, which DFT may not use (12 atoms): 9 s on 4 vCPUs (Intel Xeon).", "Our DFT code, r²SCAN+rVV10 single point (12 atoms, 3×3×3 k-mesh, spin-polarised): 51 s on 4 vCPUs (Intel Xeon).", "Our DFT code, r²SCAN+rVV10 single point (12 atoms, 100 k-points): 16 s on 16 vCPUs (Intel Xeon).", "Our DFT code, r²SCAN+rVV10 relaxation (12 atoms, 3×3×3 k-mesh, 4 steps): 10 s on 16 vCPUs (Intel Xeon).", "Our DFT code, r²SCAN+rVV10 single point with band energies, 3 runs (12 atoms, 3×3×3 k-mesh): from 13 s (bands at 51 k-points) to 22 s (bands at 77 k-points) on 16 vCPUs (Intel Xeon), summing to 49 s.", "Together these used 24 vCPU-minutes."]}}